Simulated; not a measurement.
{"property": "capture of carriers at a defect's level", "host": "α-quartz SiO₂", "formula": "SiO2", "space_group": "P3_221", "defect": "Ge on a site of Si next to an interstitial K", "symbol": "Ge_Si–K_i", "level": "(0/-1)", "method": "Every value is calculated by DFT, and not measured, in our plane-wave PAW DFT code. Each is under its method's name: the screened hybrid HSE06; DD-r²SCAN, which is r²SCAN with a share of 1/ε∞ = 0.417 of unscreened exact exchange; the middle-range hybrid HISS; or plain r²SCAN, whose gap is too narrow. The cell has 144 sites, on r²SCAN's lattice, with one mean-value k-point and smooth cutoffs centred on 510 eV (HSE06 and HISS) and 540 eV (DD-r²SCAN and r²SCAN). Each charge's start came from a search of many sites, shapes and spins in r²SCAN and HSE06, on an earlier build. HSE06 relaxed those starts. To find two states that a downhill path joins, one charge's structure is then given the other charge and relaxed. Each method relaxed both states at those spins, and followed each along the line through the minima, with closed shells kept unpolarised. Lower electronic states were searched for at both minima's structures, and not at the other points. The points take a looser SCF tolerance than the default, which moved a test's energy by under 0.2 meV. Where the carrier leaves its orbital on the defect, the difference of the two curves is extended as a straight line. Levels have Kumagai and Oba's correction (Phys. Rev. B 89, 195205), and count from that method's own band edges. The ions beyond the cell are added, as a second vibration that a point charge displaces, to the relaxation energies, Huang–Rhys factors, light, barriers and cross-sections. Cross-sections follow Alkauskas, Yan and Van de Walle (Phys. Rev. B 90, 075202), on each method's anharmonic curves. All take HSE06's electron–phonon coupling with the bands within 26 meV of the edge, uncorrected for the cell's charge, and a point charge's Sommerfeld factor at HSE06's harmonic mean mass. That analysis is by our own code. There is no spin–orbit coupling, dispersion term, vibrational entropy or narrowing of the gap by vibrations.", "lab_check": {"result": "This kind missed most of the marks that were set before it was compared with measurements. Only its levels passed. The figures are HSE06's, mostly for Si, Ge and GaN, and no gate oxide or silicon nitride was checked.", "levels": "Passed in HSE06 and DD-r²SCAN, and missed in the other two. 55 of 57 were found, and missed by 0.13 eV on average (10% of the gap), and by up to 0.67. DD-r²SCAN's missed by 0.13, HISS's by 0.18 and r²SCAN's by 0.28. Differences within a host missed by 0.14 eV, which is 90% of their mean size, though those over 0.2 eV had the right sign in 93% of pairs. The only three in oxides (Ga₂O₃ and ZnO) were all about 0.4 eV too shallow (34 to 71% of their depth). HSE06's gaps of GaN and AlN are 8% too narrow, and the other hybrids' 5 to 16% too wide. Oxides' gaps may be further off.", "relaxation_energies": "Missed. 20 were too large by 0.17 eV on average (53% of the measured mean), as an offset and not a factor, and the other hybrids' were larger still. In GaN about 0.07 eV of that comes from how the measured ones are defined. Changes within a host were good to 28%, and those over 0.1 eV had the right sign in 96% of pairs. Ten phonon energies were 37% too low, largely as they leave out the ions beyond the cell.", "light": "Missed. All 16 energies were too low, by 0.45 eV on average (17%; DD-r²SCAN's missed by 12% and HISS's by 11%) and by up to 1.3 in ZnO, though changes over 0.2 eV within a host all had the right sign. Ten widths in GaN were within 11% on average, but their order was unreliable.", "cross_sections": "Missed badly. 30 of 44 got a value. The 16 that release under three times their relaxation energy were off by a median factor of 10, and by up to 10⁵. The other 14 were off by a median factor of about 6,000, and by up to 10¹⁰ or more, nearly all too low, as were all 7 at attractive centres.", "barriers": "Missed. The cross-sections' own had a value for only 11, which missed by 0.02 eV on average, or as much as their size. Of the 16 classical barriers on the curves, 8 were under 0.1 eV, and the rest were 0.12 to 2.3 eV. So a high barrier or a small cross-section here doesn't show that the real capture is slow."}, "known_error": "A random sample, of 69 levels of 25 defects, was repeated in HSE06 in a cell about twice as large, at one k-point. In gaps over 2 eV the levels moved by 0.3% of the gap on average, the relaxation energies by 1.5% of their mean and the barriers by 5% of theirs. In narrower gaps those were 1.3%, 7% and 27%, the last mostly in a few cases. Cross-sections typically moved under twofold, but at worst by over 10⁵ (in Ge). By the later, fuller set of those repeats, about one in nine distances between the minima, and one in seven Huang–Rhys factors, moved by 10% or more. Searching 26 crossings in all coordinates changed their barriers by about 20% of their mean, and lowered 5 by over 0.1 eV. In a small cell, VASP's HSE06 repeated 172 sums of the two relaxation energies to 0.3% of their mean in the wider gaps, and to 0.5% in the narrower. In one more it ended in another electronic state, and was 55% higher. A barrier that rests on an extended curve is rough. Searching 61 defects again, with three times the random moves, found a lower state at 7 of their 183 stable charges (4%).", "definitions": "Q is the mass-weighted distance along the straight line from the higher charge's minimum (x = 0) to the lower's (x = 1). A charge's relaxation energy is its energy at the other's structure above its own minimum. Its phonon energy is from the cell's curvature along Q about that minimum, and its Huang–Rhys factor counts the phonons in its relaxation. A barrier on the curves is the least classical energy at which the two states meet, with the carrier at its band's edge. Tunnelling or a crossing off the line can make a real activation energy far lower, and a repulsive centre's field adds to it. Marcus's is (released − λ)²/4λ, for the mean relaxation energy λ, where the two are within twofold. A capture is inverted if it releases more than the final charge's relaxation energy. Light's energies are vertical ones, between the level and that band's edge. They're given where they lie in the gap and both charges keep the carrier on the defect, and don't show that it glows. A width is at half height, for a Gaussian. It takes one vibration along the line for all those in the cell, and so is narrower than they would give wherever soft and stiff ones both take part. A cross-section is for direct capture by many phonons alone, into one final structure, and is the coefficient over √(3kT/m), with the density-of-states mass. It leaves out capture through excited or hydrogen-like states, other vibrations, Auger capture and light, so a real one can be far larger. The carrier is taken to be in its band, though many oxides trap holes by themselves. A host's atom between the sites, with an empty site beside it, has sometimes just swung aside by about 1 Å, with its bonds whole. A small v is a vacancy.", "notes_with_values_in_HSE06_unless_they_name_another_method": ["Some of these results are doubtful; see the notes after them."], "band_gap_eV": {"HSE06": 7.82, "DD-r²SCAN": 10.58, "HISS": 8.97, "r²SCAN": 6.61}, "level_above_valence_band_eV": {"HSE06": 3.99, "DD-r²SCAN": 5.81, "HISS": 4.73, "r²SCAN": 3.15}, "distance_between_the_minima_u½Å": {"HSE06": 3.31, "DD-r²SCAN": 3.55, "HISS": 3.54, "r²SCAN": 3.4}, "longest_move_of_an_atom_Å": {"HSE06": 0.21, "DD-r²SCAN": 0.25, "HISS": 0.23, "r²SCAN": 0.21}, "part_of_each_relaxation_energy_from_ions_beyond_the_cell_eV": 0.33, "states": [{"charge": 0, "net_spin_μB": 1, "structure_in_HSE06": "One O lies between the sites, with 2 Si at 1.61 to 1.85 Å and 1 K at 2.47 Å. One K lies between the sites, with 8 O at 2.47 to 3.04 Å, 1 Si at 3.04 Å and 1 Ge at 3.16 Å. One Ge lies between the sites, with 3 O at 1.73 to 1.79 Å. A 4-fold site of Si is empty, 2.95 Å from the O, 1.77 Å from the K and 1.47 Å from the Ge. A 2-fold site of O is empty, 1.56 Å from the O, 1.19 Å from the K and 3.06 Å from the Ge. The two empty sites are 1.61 Å apart. Of the host's other atoms, these have drawn together: Si–Si from 3.06 to 2.50 Å.", "relaxation_energy_eV": {"HSE06": 1.32, "DD-r²SCAN": 1.44, "HISS": 1.43, "r²SCAN": 1.24}, "phonon_energy_meV": {"HSE06": 28, "DD-r²SCAN": 28, "HISS": 28, "r²SCAN": 26}, "Huang_Rhys_factor": {"HSE06": 38.0, "DD-r²SCAN": 43.0, "HISS": 43.0, "r²SCAN": 37.0}}, {"charge": -1, "net_spin_μB": 0, "structure_in_HSE06": "One O lies between the sites, with 2 Si at 1.61 to 1.81 Å and 1 K at 2.48 Å. One K lies between the sites, with 8 O at 2.41 to 2.92 Å and 1 Si at 3.02 Å. One Ge lies between the sites, with 3 O at 1.82 to 1.90 Å. A 4-fold site of Si is empty, 3.01 Å from the O, 1.67 Å from the K and 1.59 Å from the Ge. A 2-fold site of O is empty, 1.59 Å from the O, 1.12 Å from the K and 3.18 Å from the Ge. The two empty sites are 1.61 Å apart. Of the host's other atoms, these have drawn together: Si–Si from 3.06 to 2.50 Å.", "relaxation_energy_eV": {"HSE06": 1.43, "DD-r²SCAN": 1.55, "HISS": 1.55, "r²SCAN": 1.37}, "phonon_energy_meV": {"HSE06": 29, "DD-r²SCAN": 28, "HISS": 28, "r²SCAN": 27}, "Huang_Rhys_factor": {"HSE06": 41.0, "DD-r²SCAN": 46.0, "HISS": 45.0, "r²SCAN": 41.0}}], "electron_capture": {"reaction": "Ge_Si–K_i(0) + e⁻ → Ge_Si–K_i(-1)", "centre": "neutral", "energy_released_eV": {"HSE06": 3.83, "DD-r²SCAN": 4.77, "HISS": 4.24, "r²SCAN": 3.46}, "Marcus's_barrier_eV": {"HSE06": 1.1, "DD-r²SCAN": 1.79, "HISS": 1.27, "r²SCAN": 0.89}, "emitted_light_eV": {"HSE06": 2.4, "DD-r²SCAN": 3.22, "HISS": 2.69, "r²SCAN": 2.09}, "its_width_at_0_K_eV": {"HSE06": 0.64, "DD-r²SCAN": 0.65, "HISS": 0.65, "r²SCAN": 0.63}, "absorbed_light_that_frees_the_carrier_eV": {"HSE06": 5.15, "DD-r²SCAN": 6.2, "HISS": 5.67, "r²SCAN": 4.7}, "direct_multiphonon_cross_section_at_300_K_cm²": {"HSE06": 1.7e-22, "DD-r²SCAN": "under 1e-24", "HISS": 6.8e-24, "r²SCAN": 6.2e-21}, "in_HSE06": {"coupling_eV_per_u½Å": 0.037, "coupling_taken_at": "Ge_Si–K_i(-1)", "Sommerfeld_factor_at_300_K": 1.0, "coefficient_at_300_K_cm³_per_s": 2.9e-15, "cross_section_cm²": {"150 K": 1.7e-23, "450 K": 1.9e-21}, "its_activation_energy_near_300_K_eV": 0.13}}, "hole_capture": {"reaction": "Ge_Si–K_i(-1) + h⁺ → Ge_Si–K_i(0)", "centre": "attractive", "energy_released_eV": {"HSE06": 3.99, "DD-r²SCAN": 5.81, "HISS": 4.73, "r²SCAN": 3.15}, "barrier_rests_on_an_extended_curve_in": "HSE06, DD-r²SCAN and HISS", "barrier_on_the_curves_eV": {"DD-r²SCAN": "over 2.5", "HISS": "over 2.5"}, "Marcus's_barrier_eV": {"HSE06": 1.25, "DD-r²SCAN": "over 2.5", "HISS": 1.77, "r²SCAN": 0.65}, "emitted_light_eV": {"HSE06": 2.67, "DD-r²SCAN": 4.38, "HISS": 3.3, "r²SCAN": 1.9}, "its_width_at_0_K_eV": {"HSE06": 0.6, "DD-r²SCAN": 0.62, "HISS": 0.62, "r²SCAN": 0.58}, "absorbed_light_that_frees_the_carrier_eV": {"HSE06": 5.42, "DD-r²SCAN": 7.36, "HISS": 6.28, "r²SCAN": 4.52}, "doubts_on_the_cross_section": "In HSE06 the capture releases over three times its relaxation energy, where one vibration gives far too little, and other routes usually take over. An attractive centre often captures much faster through its hydrogen-like states.", "direct_multiphonon_cross_section_at_300_K_cm²": {"HSE06": 2.4e-24, "DD-r²SCAN": "under 1e-24", "HISS": "under 1e-24", "r²SCAN": 5.8e-20}, "in_HSE06": {"coupling_eV_per_u½Å": 0.0081, "coupling_taken_at": "Ge_Si–K_i(0)", "Sommerfeld_factor_at_300_K": 63.0, "coefficient_at_300_K_cm³_per_s": 1.4e-17, "cross_section_cm²": {"150 K": "under 1e-24", "450 K": 1.8e-23}, "its_activation_energy_near_300_K_eV": 0.1}}, "agreement_between_methods": {"the_level_lies": {"in the gap's upper half": "HSE06, DD-r²SCAN and HISS", "in the gap's lower half": "r²SCAN"}, "the_lower_barrier_on_the_curves_is": {"the electron's": "HSE06, DD-r²SCAN, HISS and r²SCAN"}, "the_electron's_capture_is": {"inverted": "HSE06, DD-r²SCAN, HISS and r²SCAN"}, "the_hole's_capture_is": {"inverted": "HSE06, DD-r²SCAN, HISS and r²SCAN"}, "range_of_λ_among_the_hybrids_as_percent_of_its_mean": 8}, "atoms_in_HSE06": {"orbital_that_takes_the_carrier": "By Löwdin's projections at x = 0.5 and one k-point, which can make like atoms differ, it has 58% on Ge1 (mostly s), 10% on O2 (mostly p), 8% on O4 (mostly p) and 8% on O3 (mostly p), and 1% on the half of the atoms that is furthest from the defect.", "bonds_and_near_distances_that_change_most_Å_from_0_to_-1": ["O3–K1 2.895 → 2.658", "O2–K1 3.036 → 2.838", "O3–Ge1 1.780 → 1.899", "O4–Ge1 1.788 → 1.902", "O6–K1 2.820 → 2.918", "O2–Ge1 1.729 → 1.818"], "columns": "atom | place at x = 0, in Å from the defect's middle | move to x = 1, in Å | moments at x = 0 and 1, in μB | Bader charges likewise", "nearest_atoms": ["K1 | -1.09 -0.44 0.41 | 0.13 -0.01 0.06 | 0.00 0.00 | 0.87 0.87", "Ge1 | 1.66 -1.42 -0.78 | 0.08 -0.04 -0.10 | 0.52 0.00 | 1.95 1.40", "O1 | -0.75 1.99 0.13 | -0.10 0.01 0.01 | 0.00 0.00 | -1.64 -1.64", "O2 | 1.36 0.22 -1.24 | -0.10 0.06 0.12 | 0.10 0.00 | -1.47 -1.54", "Si1 | -0.50 2.25 1.70 | -0.03 0.03 0.00 | 0.00 0.00 | 3.31 3.31", "O3 | 1.60 -1.31 0.99 | -0.12 -0.03 0.01 | 0.09 0.00 | -1.47 -1.54", "O4 | 0.03 -2.09 -1.06 | -0.08 0.05 -0.03 | 0.09 0.00 | -1.49 -1.56", "Si2 | -1.73 3.54 -0.06 | -0.03 0.01 -0.01 | 0.00 0.00 | 3.33 3.33"]}, "curves_in_HSE06": {"columns": "x | Q in u½Å | the cell's energy in eV above its own minimum, of Ge_Si–K_i(0) | of Ge_Si–K_i(-1). Brackets mark a point that the curve leaves out, as one charge's electrons are changing their state there or before it, and a dash one that wasn't obtained.", "points": ["-1.57 | -5.18 | 2.599 | 6.651", "-1.15 | -3.81 | 1.402 | 4.888", "-0.76 | -2.51 | 0.603 | 3.345", "-0.37 | -1.23 | 0.144 | 2.060", "0.00 | 0.00 | 0.000 | 1.099", "0.25 | 0.83 | 0.064 | 0.618", "0.50 | 1.65 | 0.252 | 0.275", "0.75 | 2.48 | 0.561 | 0.069", "1.00 | 3.31 | 0.986 | 0.000", "1.36 | 4.49 | 1.785 | 0.138", "1.75 | 5.78 | 2.864 | 0.597", "2.15 | 7.10 | (4.098) | 1.398", "2.57 | 8.49 | – | 2.599"]}, "host_crystal": {"primitive_cell_Å": ["4.9192 0.0000 0.0000", "-2.4596 4.2602 0.0000", "0.0000 0.0000 5.4160"], "supercell_matrix": [[-2, 1, 0], [-2, -3, 0], [2, 1, 2]], "nearest_image_Å": 13, "means_over_directions_in_r²SCAN": {"optical_permittivity": 2.4, "static_permittivity": 4.5, "mean_longitudinal_optical_phonon_meV": 124}, "masses_of_one_band_and_valley_in_HSE06": {"electron": {"density_of_states": 0.49, "harmonic_mean": 0.49}, "hole": {"density_of_states": 4.2, "harmonic_mean": 3.0}}}, "notes_on_the_results": {"notes_with_values_in_HSE06_unless_they_name_another_method": ["This Ge_Si–K_i(0) lies 0.44 eV above the lowest that was found at that charge, and so is metastable. The level between the two charges' lowest states is at 4.43 eV from the valence band's edge.", "In Ge_Si–K_i(0), Ge has left its site.", "Ge_Si–K_i(0) is never the lowest charge (a negative U), by at least 0.73 eV: +1 and -1 are equal at 5.16 eV from the valence band's edge.", "In Ge_Si–K_i(-1), Ge has left its site.", "A level that involves a strongly relaxed state can depend on the cell. "]}, "run_times": ["HSE06 relaxation and search for lower electronic states in our DFT code, 4 runs (145 atoms): 18 to 30 s each on one H100.", "HSE06 in our DFT code: both charges' relaxations, the points of both curves, and the searches for lower electronic states (145 atoms): 122 s on one H100.", "HSE06 relaxation of the perfect supercell, and band edges in the primitive cell, in our DFT code (144 atoms): 15 s on one H200.", "HSE06 electron–phonon couplings with the band edges in our DFT code (145 atoms): 102 s on one H100.", "DD-r²SCAN in our DFT code: both charges' relaxations, the points of both curves, and the searches for lower electronic states (145 atoms): 206 s on one H100.", "DD-r²SCAN relaxation of the perfect supercell, and band edges in the primitive cell, in our DFT code (144 atoms): 14 s on one H200.", "HISS in our DFT code: both charges' relaxations, the points of both curves, and the searches for lower electronic states (145 atoms): 186 s on one H100.", "HISS relaxation of the perfect supercell, and band edges in the primitive cell, in our DFT code (144 atoms): 24 s on one H200.", "r²SCAN in our DFT code: both charges' relaxations, the points of both curves, and the searches for lower electronic states (145 atoms): 550 s on 32 vCPUs (AMD EPYC 9755).", "r²SCAN relaxation of the perfect supercell, and band edges in the primitive cell, in our DFT code (144 atoms): 10 s on 32 vCPUs (AMD EPYC)."]}